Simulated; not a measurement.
{"formula": "Bi3TaO7", "space_group": "P-1", "property": "Seebeck coefficient against doping and temperature", "of": {"carriers": "holes"}, "method": {"name": "Boltzmann equation at a constant relaxation time, on r²SCAN's bands with spin–orbit coupling", "program": "The DFT code and BoltzTraP2 26.3.1", "known_error": "In our only tests with gaps over 1 eV in r²SCAN, on three oxides and TiCoSb, whose gaps reach 2.2 eV, it fell short of all 14 measured coefficients, typically by a third."}, "notes": ["BoltzTraP2 interpolated the bands from 357 k-points that symmetry leaves distinct, and misses further points near the edges by about 1 meV.", "Each mass is that of one parabolic band with as many holes and the same conductivity or Seebeck coefficient.", "The values without an axis are for grains of all orientations side by side. In so low a symmetry the axes are the conductivity's principal ones, which are found anew at each doping and temperature.", "While one sign of carrier conducts, the coefficient depends on how the relaxation time changes with energy, and not on its length. The second set of values has scattering in proportion to the density of states, which in doped crystals missed measurements by more, nearly always falling short, and sometimes had the wrong sign.", "The highest power factor is sought among the dopings of 10¹⁷ to 10²¹ per cm³ that give the coefficient the carriers' own sign, and leave the Fermi level within 0.5 eV of the gap.", "Doping only moves the Fermi level in the static crystal's bands, which is crude at 10²¹ per cm³. Phonon drag and polarons are left out, and whether the crystal can be so doped or so heated isn't calculated.", "The remaining notes are on the crystal's structure and ground state.", "With spin–orbit coupling a gap in r²SCAN is usually too narrow, so it needn't be nearer the real one than the gap without."], "caution": "The crystal's structure or ground state is in some doubt; see the notes after the results.", "values": {"net_doping_per_cm3": [1e+18, 1e+19, 1e+20, 1e+21], "seebeck_coefficient_microvolt_per_K": {"300 K": [566, 372, 205, 75], "600 K": [689, 492, 298, 119], "900 K": [737, 539, 342, 150]}, "seebeck_coefficient_with_scattering_by_density_of_states_microvolt_per_K": {"300 K": [457, 262, 91, 20], "600 K": [583, 386, 196, 53], "900 K": [655, 457, 262, 91]}, "seebeck_coefficient_by_axis_microvolt_per_K": {"best conducting": {"300 K": [568, 374, 208, 72], "600 K": [688, 490, 296, 112], "900 K": [733, 534, 337, 144]}, "second": {"300 K": [561, 367, 200, 80], "600 K": [692, 494, 302, 128], "900 K": [744, 546, 349, 160]}, "third": {"300 K": [567, 372, 201, 81], "600 K": [690, 492, 299, 128], "900 K": [743, 545, 348, 160]}}, "conductivity_over_relaxation_time_1e18_per_ohm_m_s": {"300 K": [0.024, 0.24, 2.2, 17], "600 K": [0.017, 0.17, 1.6, 13], "900 K": [0.012, 0.12, 1.2, 10]}, "conductivity_over_relaxation_time_by_axis_1e18_per_ohm_m_s": {"best conducting": {"300 K": [0.043, 0.42, 4.0, 31], "600 K": [0.03, 0.3, 2.9, 23], "900 K": [0.022, 0.22, 2.1, 17]}, "second": {"300 K": [0.018, 0.17, 1.6, 11], "600 K": [0.012, 0.12, 1.2, 9.2], "900 K": [0.0091, 0.091, 0.89, 7.5]}, "third": {"300 K": [0.012, 0.12, 1.1, 7.4], "600 K": [0.0083, 0.083, 0.8, 6.2], "900 K": [0.0062, 0.062, 0.6, 5.1]}}, "fermi_level_below_the_valence_band_top_eV": {"300 K": [-0.1, -0.03, 0.04, 0.14], "600 K": [-0.28, -0.16, -0.03, 0.12], "900 K": [-0.48, -0.31, -0.12, 0.08]}, "conductivity_mass_in_electron_masses": {"300 K": [1.2, 1.2, 1.3, 1.7], "600 K": [1.7, 1.7, 1.7, 2.2], "900 K": [2.3, 2.3, 2.3, 2.8]}, "seebeck_mass_in_electron_masses": {"300 K": [1.8, 1.8, 2.2, 2.6], "600 K": [2.3, 2.3, 2.3, 2.2], "900 K": [2.2, 2.2, 2.2, 2.0]}, "highest_power_factor_over_relaxation_time_1e10_W_per_m_K2_s": {"300 K": 13, "600 K": 21, "900 K": 24}, "doping_at_that_power_factor_per_cm3": {"300 K": 4e+20, "600 K": 5e+20, "900 K": 6e+20}, "seebeck_coefficient_at_that_power_factor_microvolt_per_K": {"300 K": 127, "600 K": 177, "900 K": 188}, "gap_of_these_bands_eV": 2.64}, "structure": {"cell": {"a": 6.668, "b": 6.979, "c": 7.626, "alpha": 73.2, "beta": 88.99, "gamma": 75.71}, "sites": [["Bi", "2i", 0.2596, 0.4903, 0.3798], ["Bi", "2i", 0.267, 0.5361, 0.8718], ["Bi", "2i", 0.4866, 0.0135, 0.7562], ["Ta", "1a", 0, 0, 0], ["Ta", "1b", 0, 0, 0.5], ["O", "2i", 0.0894, 0.9333, 0.7672], ["O", "2i", 0.1055, 0.6987, 0.1249], ["O", "2i", 0.1008, 0.6979, 0.5294], ["O", "2i", 0.2748, 0.0418, 0.4347], ["O", "2i", 0.2743, 0.0522, 0.0319], ["O", "2i", 0.4734, 0.3346, 0.1298], ["O", "2i", 0.4743, 0.3807, 0.689]], "relaxed_in": "r²SCAN", "starting_structure": "a guess, made by putting other elements into another crystal's structure, and relaxing or resizing it with learned potentials"}, "ground_state": {"method": "r²SCAN", "program": "dft", "energy_above_hull_meV_per_atom": 0, "magnetic_order": "none"}, "notes_on_the_results": {"notes": ["The bands have a gap of 2.64 eV, against a gap of 3.01 eV without spin–orbit coupling.", "Within 0.3 eV of their top, the valence bands have maxima at the zone-boundary point k = (0.5, 0.5, 0) (one valley), at the zone-boundary point k = (0, 0.5, 0) (one valley, 0.07 eV lower), at Γ (one valley, 0.08 eV lower) and at a point near k = (−0.25, 0.37, 0.37) (2 valleys, 0.29 eV lower). Here k is in the reciprocal axes of the conventional cell. Valleys with a barrier of under 15 meV between them count as one.", "The remaining notes are on the crystal's structure and ground state.", "Learned potentials relaxed some other structures of this formula and put them higher, and DFT didn't calculate them, so one may still be lower.", "Without spin–orbit coupling, a wide gap in r²SCAN of an oxide of Bi is typically within about 10% of the measured edge of absorption."]}, "run_times": {"this_property": ["r²SCAN+SOC single point with band energies, 4 runs (22 atoms, 36 k-points): from 42 s (bands at 32 k-points) to 87 s (bands at 152 k-points) on 16 vCPUs (AMD EPYC), summing to 4.5 min.", "BoltzTraP2, band interpolation and Boltzmann transport (22 atoms, 13 bands, 357 irreducible k-points): 7 s on 4 vCPUs (AMD EPYC).", "BoltzTraP2, band interpolation and search for valleys (22 atoms, 13 bands, 357 irreducible k-points): 4 s on 4 vCPUs (AMD EPYC).", "Together these used 72 vCPU-minutes."]}}